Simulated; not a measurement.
{"formula": "CrPd3H", "space_group": "Pm-3m", "property": "electric field gradients and quadrupole couplings", "method": {"name": "r²SCAN", "program": "our DFT code", "known_error": "In our tests on 74 crystals, none a known magnet or with a U, 83 quadrupole couplings lay typically 10% from the measured ones, but small ones can be far off, and in four salts with nearly degenerate d orbitals Fe's Mössbauer splittings were mostly 1.6 to 3 times too large."}, "notes": ["The gradients are for atoms at rest. Vzz is the tensor's principal value of largest size. A coupling is the size of eQVzz/h, for the isotope's tabulated quadrupole moment Q (Stone, IAEA, INDC(NDS)-0833, 2021).", "The gradient at Pd is what is left of large parts that cancel. In our repeats of gradients over 0.3 × 10²¹ V/m² that passed our other checks, our DFT code's and VASP's sizes differed by over a quarter at 3 of 36 sites of Pd and 12 of 55 of Pt.", "The gradients are those of the magnetic state, whose order, uneven filling of the orbitals or slight distortion can give a site a gradient or an asymmetry that the structure's symmetry forbids. Where it makes a site's atoms differ, the largest is given. An NQR line leaves out the hyperfine field of that order, which would split it.", "Our tests had no ²H.", "The remaining notes are on the crystal's structure and ground state.", "r²SCAN can give a metal moments that are too large, or that the real one lacks, and can choose the wrong order."], "values": {"sites": {"Cr": {"Vzz_1e21_V_per_m2": 0.0}, "Pd": {"Vzz_1e21_V_per_m2": -2.07, "asymmetry": 0.0, "Vzz_axis": "along ⟨100⟩ (towards a neighbouring H)", "isotope": "105Pd", "quadrupole_coupling_size_MHz": 33.0, "highest_NQR_line_MHz": 9.91}, "H": {"Vzz_1e21_V_per_m2": 0.0}}}, "structure": {"cell": {"a": 3.959}, "sites": [["Cr", "1a", 0, 0, 0], ["Pd", "3c", 0, 0.5, 0.5], ["H", "1b", 0.5, 0.5, 0.5]], "relaxed_in": "r²SCAN", "starting_structure": "a calculated one from the Alexandria database"}, "ground_state": {"method": "r²SCAN", "program": "our DFT code", "energy_above_hull_meV_per_atom": 0, "magnetic_order": "antiferromagnetic"}, "notes_on_the_results": {"notes": ["Among the atoms of Pd, Vzz lies along 3 different directions.", "By Löwdin's projections, Pd's d orbitals hold 9.40 electrons, and dxy + dx²−y² − (dxz + dyz)/2 − dz² is +0.09, with z along the axis of Vzz. These counts move charge from anions to cations, so they compare only between sites with like neighbours, and to about 0.03 electron. A positive imbalance makes Vzz more positive, but uneven p orbitals, which aren't counted, often outweigh it."]}, "run_times": {"this_property": ["Our DFT code, r²SCAN single point with electric field gradients, 2 runs (10 atoms, spin-polarised): 11 s (12×12×12 k-mesh) and 16 s (15×15×15 k-mesh) on 16 vCPUs (Intel Xeon).", "Our DFT code, r²SCAN single point (10 atoms, 9×9×9 k-mesh, spin-polarised): 42 s on 4 vCPUs (Intel Xeon).", "Together these used 10 vCPU-minutes."]}}